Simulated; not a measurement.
{"formula": "BaLaSn3", "space_group": "Cmcm", "property": "electric field gradients and quadrupole couplings", "method": {"name": "r²SCAN", "program": "dft", "known_error": "In our tests on 74 crystals, 83 quadrupole couplings of various elements lay typically 10% from the measured ones, and within 25% four times in five, though small ones can be far off."}, "notes": ["The gradients are for atoms at rest. Vzz is the tensor's principal value of largest size. A coupling is the size of eQVzz/h, for the isotope's tabulated quadrupole moment Q (Stone, IAEA, INDC(NDS)-0833, 2021). A site's number counts its element's sites in the structure's order.", "Spin–orbit coupling is left out, which can move the gradients at and beside Sn. In our tests it moved some heavy elements' by next to nothing, and Bi's in Bi₂Se₃ by over half."], "caution": "Some of these results are doubtful; see the notes after them.", "structure": {"cell": {"a": 4.985, "b": 30.456, "c": 4.584}, "sites": [["Ba", "4c", 0, 0.0757, 0.25], ["La", "4c", 0, 0.7983, 0.25], ["Sn", "4c", 0, 0.3719, 0.25], ["Sn", "4c", 0, 0.4727, 0.25], ["Sn", "4c", 0, 0.6905, 0.25]], "relaxed_in": "r²SCAN", "starting_structure": "a calculated one from the Alexandria database"}, "values": {"sites": {"Ba": {"Vzz_1e21_V_per_m2": -4.11, "asymmetry": 0.34, "isotope": "137Ba", "quadrupole_coupling_size_MHz": 23.5, "highest_NQR_line_MHz": 12.0}, "La": {"Vzz_1e21_V_per_m2": 2.63, "asymmetry": 0.3, "Vzz_axis": "along b (towards a neighbouring Sn)", "isotope": "139La", "quadrupole_coupling_size_MHz": 13.1, "highest_NQR_line_MHz": 2.78}, "Sn1": {"Vzz_1e21_V_per_m2": -25.3, "asymmetry": 0.08}, "Sn2": {"Vzz_1e21_V_per_m2": -13.3, "asymmetry": 0.82}, "Sn3": {"Vzz_1e21_V_per_m2": -16.5, "asymmetry": 0.43}}}, "ground_state": {"method": "r²SCAN", "program": "dft", "energy_above_hull_meV_per_atom": 57, "magnetic_order": "none"}, "notes_on_the_results": {"notes": ["At Ba, Sn1, Sn2 and Sn3, a coarser mesh of k-points may change the gradient by up to a quarter, or by 0.04 × 10²¹ V/m² where it is small.", "Where the asymmetry is near 1, Vzz's sign and axis say little."]}, "run_times": {"this_property": ["r²SCAN single point with electric field gradients, 2 runs (10 atoms): 19 s (630 k-points) and 38 s (1,152 k-points) on 16 vCPUs (AMD EPYC)."]}}